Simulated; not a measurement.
{"property": "hyperfine couplings of a paramagnetic defect, as ESR and ENDOR would see them", "host": "rutile SnO₂", "formula": "SnO2", "defect": "N on a site of O", "symbol": "N_O", "charge": 1, "spin_S": "1", "method": "Every coupling is calculated by DFT, and not measured, in the plane-wave PAW program VASP 6.6.1 (a patched build), with the tensors as in Szász, Hornos, Marsman and Gali (Phys. Rev. B 88, 075202). Each is under its method's name: the screened hybrid HSE06; DD-PBE0, an unscreened hybrid with a share of 1/ε∞ = 0.243 of exact exchange (with ε∞ from r²SCAN in our DFT code); the meta-GGA r²SCAN; or the GGA PBEsol. With less exact exchange a trapped carrier tends to spread further. The cell has 120 sites, on r²SCAN's lattice from our DFT code, with the Γ point alone, a cutoff of 400 eV and the PAW files N, O and Sn_d_GW. The starting structure and the spin came from an earlier search over sites, shapes and spins, in r²SCAN and HSE06 in our DFT code. HSE06 relaxed it at that spin, aiming at forces under 0.05 eV/Å. Each method was then made self-consistent at that one structure and spin, from HSE06's orbitals. The contact term includes VASP's perturbative term for the core's polarisation at N and O, which VASP finds with a GGA's potential in every method. It leaves out the frozen core's polarisation at Sn. The calculation is scalar-relativistic, with no spin–orbit coupling, and so has no g shift and no orbital term. It has no vibrations either. Nuclear spins, moments and abundances are from EasySpin's table, after Stone (IAEA INDC(NDS)-0658 and 0650).", "lab_check": "For nuclei other than transition-metal guests' own, the method passed its check against 73 measured couplings of 45 centres: HSE06's median error in a coupling's size was 7%, with 65 within 30%. DD-PBE0's was 7%, r²SCAN's 10% and PBEsol's 19%. HSE06's median error in 16 measured quadrupole couplings' sizes was 8%, and 58 of 71 centres had the point group of their source's model. Signs weren't checked, and many of the measured values were read from abstracts or from others' tables. Another 8 measured centres have no finished calculation.", "known_error": "In tests in HSE06 on a few centres, the largest coupling of the atom with the most spin changed by up to 7% in a cell twice as large (5 centres, in SiC, AlN, Si₃N₄ and HfO₂), by up to 3% with a higher cutoff and finer grids (9 centres), and by under 1% when relaxed further (10). In the first two of those tests, weaker couplings changed by up to 11% and 6%. All of those were at the Γ point. For five more centres in smaller cells of InGaZnO₄, In₂O₃ and ZnO, three of them at a mean-value point, the higher cutoff and finer grids changed none by over 4%. In narrower gaps the spin reaches further, and the errors are larger: for Se⁺ in Si, in PBEsol, 512 sites on a mesh changed the nearest Si's coupling by about 20%, and a weaker one by over a factor of two. Each PAW file was tested on a few small radicals or free ions, against all-electron X2C in PySCF in the same functional, with the coupling's operator by our own code. Each isotope below has VASP's error in a for the worst test with s-like spin, and for the worst with pure p or d spin, whose a comes from polarisation alone, where there was such a test. Those errors are percentages of the all-electron HSE06 value, and a positive one lies on the side away from zero. With p or d spin, much of r²SCAN's and PBEsol's difference from HSE06 in a is this error in the core's treatment, so b and the atoms' spins compare the functionals more fairly. The field gradients weren't tested in that way. Quadrupole couplings of B, Zn, Ga, Ge and In may be somewhat off. Searching 61 defects again, with three times the random moves, found a lower state at 7 of their 183 stable charges (4%).", "definitions": "Couplings are for H = S·A·I, with the state's whole spin S, and include the sign of the isotope's magnetic moment. The isotropic part a is the contact term. The axial part b is half of the dipolar principal value of largest size, so an axial tensor has a + 2b along its axis and a − b across it. At g = 2, 28.0 MHz splits a line by 1 mT. Vzz is the electric field gradient's principal value of largest size, and η is |Vxx − Vyy|/|Vzz|. In the methods other than HSE06, b and Vzz are from the principal values whose axes lie nearest to HSE06's. An atom's spin is the net spin, in electrons, of all the space that is nearer to it than to any other atom, so a vacancy's is shared among its neighbours. The parts by angular momentum are those within its PAW sphere, which misses much of a diffuse orbital and can take in some of a neighbour's. Places are in Å from the defect's middle. They and the axes are in the Cartesian frame of the primitive cell below. A small v is a vacancy.", "notes": ["In the search this charge was never the lowest, at any Fermi level in the gap, so it would be seen only out of equilibrium, as after light or irradiation."], "structure_in_HSE06": {"in_words": "One N lies on a 3-fold site of O, with 3 Sn at 2.14 to 2.43 Å and 3 O at 2.73 to 2.74 Å.", "atoms_as_element_x_y_z_spin": ["N 0.00 0.00 0.00 1.67", "Sn -1.51 -1.50 -0.18 -0.01", "Sn 1.09 1.09 1.52 -0.01", "Sn 1.11 1.12 -1.85 0.01", "O -0.46 -2.29 1.42 0.06", "O 1.92 1.93 -0.17 0.02", "O -2.30 -0.46 1.42 0.06", "O -0.45 2.46 1.44 0.02"]}, "spin_on_all_atoms_by_element": {"HSE06": {"N": 1.67, "O": 0.34, "Sn": -0.01}, "DD-PBE0": {"N": 1.67, "O": 0.34, "Sn": -0.01}, "r²SCAN": {"N": 1.59, "O": 0.44, "Sn": -0.02}, "PBEsol": {"N": 1.46, "O": 0.55, "Sn": -0.01}}, "isotopes": {"¹⁴N": {"I": "1", "γ/2π_MHz/T": 3.078, "Q_barn": 0.02044, "natural_abundance_percent": 99.632, "tests_on_radicals": {"with s-like spin": {"all_electron_a_in_HSE06_MHz": 127, "VASP's_error_percent": {"HSE06": 2, "r²SCAN": 13, "PBEsol": 5}}, "with pure p spin": {"all_electron_a_in_HSE06_MHz": 26.2, "VASP's_error_percent": {"HSE06": 6, "r²SCAN": 67, "PBEsol": 22}}, "VASP's_error_in_b_in_HSE06_percent": 3}}, "¹¹⁹Sn": {"I": "1/2", "γ/2π_MHz/T": -15.966, "natural_abundance_percent": 8.59, "tests_on_radicals": {"with s-like spin": {"all_electron_a_in_HSE06_MHz": -4108, "VASP's_error_percent": {"HSE06": -2, "r²SCAN": -3, "PBEsol": 4}}, "with pure p spin": {"all_electron_a_in_HSE06_MHz": -1134, "VASP's_error_percent": {"HSE06": -9, "r²SCAN": -22, "PBEsol": 8}}, "VASP's_error_in_b_in_HSE06_percent": 0}}, "¹⁷O": {"I": "5/2", "γ/2π_MHz/T": -5.774, "Q_barn": -0.0256, "natural_abundance_percent": 0.038, "tests_on_radicals": {"with s-like spin": {"all_electron_a_in_HSE06_MHz": -275, "VASP's_error_percent": {"HSE06": 3, "r²SCAN": 15, "PBEsol": 6}}, "with pure p spin": {"all_electron_a_in_HSE06_MHz": -58.8, "VASP's_error_percent": {"HSE06": 5, "r²SCAN": 69, "PBEsol": 19}}, "VASP's_error_in_b_in_HSE06_percent": 2}}}, "about_the_shells": "No symmetry was imposed on the runs. The approximate point group has those of the crystal's operations that keep the nearby atoms within 0.07 Å (0.2 Å in a flexible network, if its bonds match), and the main spins and their couplings within 15%, in HSE06 or on a mesh if one was run. Spins and tensors are averaged over it, since the supercell and its k-point often have less symmetry than the defect. Where they split like nuclei by more than that, the group found is too low. A shell is the nuclei of one element that lie about as far from the defect's middle and whose principal values match within about 5% of the largest, by symmetry or by chance. Its values are their mean, and its place, neighbours and axis are those of one of them. Only the defect's own atoms, those with the most spin and the most strongly coupled are given, and none that lies nearly as close to the defect's image in the next cell. The values are for one frozen structure, whose spin can be gathered on fewer atoms than ESR finds. A real centre that hops or tunnels between like distortions shows their average, and one on another of the host's sites may differ.", "approximate_point_group": "Cs", "shells": [{"nucleus": "¹⁴N", "count": 1, "role": "the defect's own and the one with the most spin in HSE06", "place_Å": "0.00 0.00 0.00", "neighbours": "3 Sn at 2.14 to 2.43 Å", "spin_on_each_atom": {"HSE06": 1.67, "DD-PBE0": 1.668, "r²SCAN": 1.587, "PBEsol": 1.456}, "spin_in_its_sphere_in_HSE06": {"s": 0.034, "p": 1.091}, "isotropic_a_MHz": {"HSE06": 17.8, "DD-PBE0": 17.6, "r²SCAN": 42.8, "PBEsol": 16.0}, "core's_part_of_a_in_HSE06_MHz": -40.8, "axial_b_MHz": {"HSE06": -19.9, "DD-PBE0": -20.0, "r²SCAN": -19.0, "PBEsol": -16.9}, "principal_values_in_HSE06_MHz": [43.7, 31.8, -22.1], "axis_of_b_in_HSE06": "0.63 0.63 0.44", "quadrupole_coupling_eQVzz/h_MHz": {"HSE06": -5.18, "DD-PBE0": -5.19, "r²SCAN": -4.7, "PBEsol": -3.94}, "η_in_HSE06": 0.23}, {"nucleus": "¹¹⁹Sn", "count": 1, "place_Å": "1.11 1.12 -1.85", "from_the_nearest_atom_with_the_most_spin_Å": 2.43, "neighbours": "5 O at 1.99 to 2.06 Å and 1 N at 2.43 Å", "spin_on_each_atom": {"HSE06": 0.006, "DD-PBE0": 0.007, "r²SCAN": 0.003, "PBEsol": 0.009}, "spin_in_its_sphere_in_HSE06": {"s": -0.012, "p": -0.006, "d": 0.023, "f": 0.004}, "isotropic_a_MHz": {"HSE06": 296, "DD-PBE0": 293, "r²SCAN": 309, "PBEsol": 188}, "axial_b_MHz": {"HSE06": -6.99, "DD-PBE0": -6.99, "r²SCAN": -4.35, "PBEsol": -5.42}, "principal_values_in_HSE06_MHz": [303, 302, 282], "axis_of_b_in_HSE06": "-0.51 -0.51 0.69"}, {"nucleus": "¹¹⁹Sn", "count": 1, "place_Å": "-1.51 -1.50 -0.18", "from_the_nearest_atom_with_the_most_spin_Å": 2.14, "neighbours": "5 O at 1.97 to 2.07 Å and 1 N at 2.14 Å", "spin_on_each_atom": {"HSE06": -0.009, "DD-PBE0": -0.009, "r²SCAN": -0.011, "PBEsol": -0.008}, "spin_in_its_sphere_in_HSE06": {"s": -0.009, "p": -0.012, "d": 0.002, "f": 0.005}, "isotropic_a_MHz": {"HSE06": 207, "DD-PBE0": 205, "r²SCAN": 232, "PBEsol": 212}, "axial_b_MHz": {"HSE06": 3.02, "DD-PBE0": 2.98, "r²SCAN": 4.7, "PBEsol": 2.86}, "principal_values_in_HSE06_MHz": [213, 205, 204], "axis_of_b_in_HSE06": "0.69 0.69 0.23"}, {"nucleus": "¹¹⁹Sn", "count": 1, "place_Å": "1.09 1.09 1.52", "from_the_nearest_atom_with_the_most_spin_Å": 2.16, "neighbours": "5 O at 2.00 to 2.07 Å and 1 N at 2.16 Å", "spin_on_each_atom": {"HSE06": -0.005, "DD-PBE0": -0.005, "r²SCAN": -0.008, "PBEsol": -0.004}, "spin_in_its_sphere_in_HSE06": {"s": -0.009, "p": -0.01, "d": 0.005, "f": 0.004}, "isotropic_a_MHz": {"HSE06": 198, "DD-PBE0": 196, "r²SCAN": 226, "PBEsol": 206}, "axial_b_MHz": {"HSE06": 1.78, "DD-PBE0": 1.72, "r²SCAN": 3.85, "PBEsol": 2.0}, "principal_values_in_HSE06_MHz": [201, 196, 196], "axis_of_b_in_HSE06": "0.52 0.52 0.68"}, {"nucleus": "¹¹⁹Sn", "count": 1, "place_Å": "-1.37 -1.37 3.03", "from_the_nearest_atom_with_the_most_spin_Å": 3.6, "neighbours": "6 O at 2.06 to 2.08 Å", "spin_on_each_atom": {"HSE06": -0.002, "DD-PBE0": -0.002, "r²SCAN": -0.002, "PBEsol": -0.001}, "spin_in_its_sphere_in_HSE06": {"s": -0.001, "p": -0.001}, "isotropic_a_MHz": {"HSE06": 27.4, "DD-PBE0": 27.1, "r²SCAN": 37.1, "PBEsol": 34.0}, "axial_b_MHz": {"HSE06": -0.73, "DD-PBE0": -0.73, "r²SCAN": -0.79, "PBEsol": -0.73}, "principal_values_in_HSE06_MHz": [28.3, 27.9, 25.9], "axis_of_b_in_HSE06": "-0.43 -0.43 0.79"}, {"nucleus": "¹¹⁹Sn", "count": 1, "place_Å": "3.41 3.42 -0.16", "from_the_nearest_atom_with_the_most_spin_Å": 4.83, "neighbours": "6 O at 2.05 to 2.10 Å", "spin_on_each_atom": {"HSE06": 0.0, "DD-PBE0": 0.0, "r²SCAN": 0.0, "PBEsol": 0.0}, "spin_in_its_sphere_in_HSE06": {"s": -0.001, "d": 0.001}, "isotropic_a_MHz": {"HSE06": 19.6, "DD-PBE0": 19.2, "r²SCAN": 25.6, "PBEsol": 22.9}, "axial_b_MHz": {"HSE06": -0.49, "DD-PBE0": -0.5, "r²SCAN": -0.46, "PBEsol": -0.58}, "principal_values_in_HSE06_MHz": [20.1, 20.0, 18.6], "axis_of_b_in_HSE06": "0.69 0.69 -0.19"}, {"nucleus": "¹⁷O", "count": 2, "place_Å": "-0.46 -2.29 1.42", "from_the_nearest_atom_with_the_most_spin_Å": 2.73, "neighbours": "3 Sn at 2.07 to 2.08 Å", "spin_on_each_atom": {"HSE06": 0.059, "DD-PBE0": 0.06, "r²SCAN": 0.077, "PBEsol": 0.094}, "spin_in_its_sphere_in_HSE06": {"s": 0.002, "p": 0.054}, "isotropic_a_MHz": {"HSE06": -4.96, "DD-PBE0": -4.85, "r²SCAN": -6.31, "PBEsol": -3.38}, "core's_part_of_a_in_HSE06_MHz": 4.48, "axial_b_MHz": {"HSE06": -5.73, "DD-PBE0": -5.74, "r²SCAN": -7.09, "PBEsol": -7.9}, "principal_values_in_HSE06_MHz": [-16.4, 1.04, 0.49], "axis_of_b_in_HSE06": "0.32 0.81 -0.50", "quadrupole_coupling_eQVzz/h_MHz": {"HSE06": 5.84, "DD-PBE0": 5.82, "r²SCAN": 5.29, "PBEsol": 5.15}, "η_in_HSE06": 0.08}, {"nucleus": "¹¹⁹Sn", "count": 2, "place_Å": "-1.39 3.37 -3.36", "from_the_nearest_atom_with_the_most_spin_Å": 4.96, "neighbours": "6 O at 2.05 to 2.11 Å", "spin_on_each_atom": {"HSE06": 0.0, "DD-PBE0": 0.0, "r²SCAN": 0.0, "PBEsol": 0.0}, "spin_in_its_sphere_in_HSE06": {"d": 0.001}, "isotropic_a_MHz": {"HSE06": 15.0, "DD-PBE0": 14.7, "r²SCAN": 18.4, "PBEsol": 13.2}, "axial_b_MHz": {"HSE06": -0.82, "DD-PBE0": -0.83, "r²SCAN": -0.83, "PBEsol": -0.9}, "principal_values_in_HSE06_MHz": [15.9, 15.8, 13.4], "axis_of_b_in_HSE06": "0.43 -0.57 0.70"}], "zero_field_splitting": {"about": "It's for H = D(Sz² − S(S+1)/3) + E(Sx² − Sy²), and has only the electrons' magnetic dipole interaction, in one spin-polarised determinant. That leaves out spin–orbit coupling, which matters beside heavier atoms, or where two spins share one atom or a diatomic. It isn't corrected for spin contamination, which can change it by tens of per cent. A D or an E under about 150 MHz can be wholly the supercell's, and where E is near D/3, D's sign means little. Unless symmetry makes it zero, a small E beside a large D is rough, and is given only as a bound. It missed its check against 8 measured centres in diamond, SiC and h-BN: HSE06's median error in D's size was 42%, with 6 too large, and PBEsol's was 23%.", "D_MHz": {"HSE06": 41801, "DD-PBE0": 41740, "r²SCAN": 39159, "PBEsol": 30125}, "axis_in_HSE06": "0.64 0.64 0.44"}, "agreement_between_methods": {"about": "Each is against HSE06. The overlap is 1 − Σ|s − s′|/Σ(|s| + |s′|) over all atoms, and is 1 where their spins are the same. The counts and the mean are over the shells above that have a principal value of 5 MHz or more in HSE06, and the mean is of the changes' sizes, in the principal value whose axis lies nearest to that of HSE06's largest. DD-PBE0 has nearly HSE06's share of exact exchange in this host, so their agreement is little test.", "DD-PBE0": {"overlap_of_the_atoms'_spins": 1.0, "shells_with_the_same_sign_of_a": "8 of 8", "same_strongest_shell": true, "mean_change_in_the_largest_principal_value_percent": 1}, "r²SCAN": {"overlap_of_the_atoms'_spins": 0.95, "shells_with_the_same_sign_of_a": "8 of 8", "same_strongest_shell": true, "mean_change_in_the_largest_principal_value_percent": 25}, "PBEsol": {"overlap_of_the_atoms'_spins": 0.89, "shells_with_the_same_sign_of_a": "8 of 8", "same_strongest_shell": false, "mean_change_in_the_largest_principal_value_percent": 14}}, "host_crystal": {"space_group": "P4_2/mnm", "primitive_cell_Å": ["0.0000 0.0000 3.2007", "4.7596 0.0000 0.0000", "0.0000 4.7596 0.0000"], "supercell_matrix": [[-2, 2, -1], [2, -1, -2], [-2, -2, 1]], "nearest_image_Å": 12.4}, "run_times": ["a rough start in PBEsol or PBEsol+U, an HSE06 relaxation, and the couplings in HSE06 and then in the three other methods, in VASP (120 atoms): 4,737 s on 16 vCPUs (Intel Xeon)."]}